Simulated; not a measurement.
{"material": "amorphous SiO₂/largely crystalline HfO₂ with an oxide layer of 75% Tc and 25% Nb", "family": "dipole layers between amorphous silica and largely crystalline hafnia", "design": {"dopant": "Nb", "codopant": "Tc", "share": 75}, "added_cations_1e14_per_cm2": {"Nb": 1.81, "Tc": 5.44}, "method": "Learned potentials made this structure. NEP89 quenched the two films, and PET-MAD relaxed them, and then, with every mass set to 25 u, melted the middle of the stack at 5000 K, held it at 3200 K for 4.5 ps, cooled it to 1400 K in 9 ps and then to 100 K, and relaxed it. r²SCAN at 500 eV (PAW, Γ point, dipole correction) then relaxed it for up to 12 steps, towards 0.12 eV/Å. Atoms tagged 0 stayed where the potentials put them, and those tagged 2 moved as one body. The undoped stacks' and crystalline oxides' values were calculated beforehand in the DFT code, with the same PAW files. A threshold shift is the vacuum step of a blank, which is the same stack with a layer of HfO₂, less this stack's. In trials with Tc alone, no chain of bonds joined the silica to the hafnia in 8 of 11 cells. The shift of such a cell is that of two separate faces with the oxide between them, and not of a bonded gate stack.", "check_against_measurements": "This method missed its check: for six elements, differences between mean shifts were 0.32 V off, where 0.25 was allowed and predicting no change gives 0.44. That supports a large change's direction, and not its size. The other quantities are unchecked. No measured shift was compared for Nb. No measured shift was compared for Tc.", "limits": "There is no silicon channel, gate metal or fixed charge, and the layer was put at the interface by hand. The potentials have no explicit long-range electrostatics. PET-MAD's energies favour large dipoles more than r²SCAN's do, so it probably exaggerates differences between layers. The slab's free faces can set its gap. The melt's height is fixed by an assumed volume for each oxide, which the added thickness mostly repeats.", "note": "This is one small glass. Its step scatters from glass to glass by 0.6 to 1.2 V, depending on the layer, so only the mean of many is a prediction. A state's shares are as the DFT code divides it among the atoms, and another division would give other shares.", "zero_of_the_shifts": "The blank only adds HfO₂ to HfO₂, which should shift nothing, yet its vacuum step lies 0.26 ± 0.05 V from that of the stack with no layer, for an unknown cause. So the zero of these shifts is unsure by about that much, and those from the blank were mostly more negative than the measured ones.", "r2SCAN": {"vacuum_step_hafnia_less_silica_eV": -1.976, "slab_gap_eV": 2.619, "highest_filled_state_shares": {"Si": 0.0, "O": 0.96, "Hf": 0.04, "Tc": 0.0, "Nb": 0.0}, "lowest_empty_state_shares": {"Si": 0.0, "O": 0.49, "Hf": 0.03, "Tc": 0.48, "Nb": 0.0}, "threshold_shift_V": 0.181, "largest_force_left_eV_per_angstrom": 0.275, "dopants": {"Nb": {"effective_coordination_number": 4.12, "oxygen_bond_angstrom": 1.888, "share_of_its_oxygens_on_Si": 0.0, "share_of_its_oxygens_on_Hf": 0.5}, "Tc": {"effective_coordination_number": 3.86, "oxygen_bond_angstrom": 1.708, "share_of_its_oxygens_on_Si": 0.08, "share_of_its_oxygens_on_Hf": 0.25}}, "Si_O_Si_bridges": 47, "oxygens_on_one_Si": 2, "O_O_bonds": 0}, "structure_from_the_learned_potentials": {"cell_angstrom": [10.5, 10.5, 32.0], "elements": "Si O O Si O O Si O O O O O O O O O O O Si Si O Si O O O O Si Si O O Si O O Si Si O Si O Si Si O O O O Si Si O O O O O O O Si Si O O O Si Si Si O O Si O O O Si O O O Si O O O O Hf O O O O Hf O O O O Hf O O O O O O Hf O Hf O O Hf O O O O Hf Hf Hf Hf Hf O Hf Hf Hf Hf O Hf Hf Hf O Hf O O O O Hf O Hf O O O O O O O O O O Hf O O Hf O Hf O O O O Tc O O Tc Tc O O O O Nb Nb O O O O O O O Tc O O O O O Tc O O O O O Tc O", "tags": "0010011010001101100100001001101110110010011110000110110111001001011101011112112111121122221212222122122211212111212211221112211122121222112221121111111111111111111111111111111111", "positions_angstrom": [[9.808, 4.388, 6.17], [6.827, 3.411, 7.964], [2.897, 4.666, 10.812], [0.954, 9.727, 6.618], [6.502, 7.398, 5.622], [4.607, 6.573, 10.218], [2.958, 4.454, 9.203], [2.878, 5.903, 8.526], [8.668, 7.466, 9.946], [0.759, 0.532, 5.632], [5.803, 4.938, 6.174], [9.678, 7.114, 7.626], [2.553, 0.166, 18.84], [4.598, 10.346, 11.214], [9.866, 4.404, 7.785], [2.792, 6.961, 12.14], [8.176, 2.823, 11.042], [4.779, 7.23, 7.459], [6.358, 0.833, 6.606], [8.471, 1.199, 11.098], [8.28, 4.0, 5.776], [10.03, 7.358, 6.062], [0.396, 3.266, 5.678], [7.738, 0.859, 7.504], [6.069, 4.213, 10.519], [0.888, 8.255, 5.936], [6.811, 3.658, 6.368], [9.696, 6.532, 10.808], [2.118, 9.392, 11.284], [4.859, 0.7, 7.322], [0.206, 4.141, 9.143], [8.73, 5.553, 11.655], [9.156, 4.677, 14.962], [3.263, 0.778, 7.756], [5.796, 3.276, 9.22], [0.36, 4.805, 17.07], [3.914, 7.117, 8.802], [10.159, 9.804, 7.64], [5.628, 1.1, 11.231], [6.037, 6.415, 6.817], [4.265, 3.652, 8.783], [9.914, 3.564, 12.773], [5.172, 2.372, 12.181], [1.667, 3.761, 8.614], [3.785, 5.883, 11.455], [0.844, 1.93, 6.482], [7.196, 6.24, 7.976], [6.655, 10.052, 5.625], [10.175, 5.834, 5.496], [1.701, 2.255, 12.364], [0.127, 5.568, 9.909], [2.39, 1.992, 7.046], [0.205, 7.496, 11.633], [3.327, 9.866, 10.299], [7.415, 8.677, 6.019], [9.832, 1.084, 11.99], [0.09, 2.984, 10.296], [3.065, 0.694, 9.376], [9.21, 0.554, 8.151], [8.287, 7.394, 8.394], [0.187, 2.472, 11.838], [6.299, 2.237, 5.761], [8.869, 8.301, 5.374], [1.629, 8.094, 12.138], [10.222, 1.77, 7.682], [7.096, 4.056, 12.986], [5.814, 1.731, 9.735], [5.735, 3.919, 12.104], [7.6, 8.695, 7.661], [8.909, 0.501, 9.714], [2.43, 9.941, 7.286], [8.484, 4.035, 12.146], [7.669, 3.309, 21.753], [8.903, 8.675, 19.481], [6.314, 0.758, 22.882], [6.278, 9.08, 26.614], [7.86, 6.847, 22.545], [2.952, 8.047, 22.413], [2.78, 9.083, 26.616], [2.696, 2.81, 22.677], [1.052, 0.214, 20.964], [8.404, 2.047, 18.938], [10.024, 2.749, 22.443], [4.524, 6.677, 24.612], [7.059, 8.042, 17.394], [6.173, 9.203, 19.669], [4.523, 2.679, 26.188], [9.776, 6.641, 26.573], [1.026, 9.402, 24.803], [2.776, 3.828, 26.626], [9.493, 8.063, 22.426], [6.274, 1.386, 26.559], [1.927, 7.47, 16.296], [2.777, 0.017, 25.082], [1.019, 1.432, 24.603], [6.278, 0.018, 25.086], [4.522, 1.427, 24.602], [10.41, 1.005, 18.595], [9.778, 0.021, 25.089], [9.778, 9.085, 26.621], [9.784, 0.21, 22.923], [4.527, 9.4, 24.797], [8.027, 1.43, 24.607], [4.528, 7.933, 26.192], [1.148, 1.565, 22.511], [6.31, 4.398, 20.616], [1.024, 2.679, 26.193], [2.914, 4.311, 21.262], [6.271, 3.828, 26.616], [0.999, 6.836, 22.416], [8.142, 1.538, 22.469], [9.58, 4.344, 21.291], [8.029, 7.934, 26.193], [4.762, 3.201, 21.299], [6.275, 5.268, 25.092], [2.775, 5.269, 25.098], [4.655, 6.951, 22.59], [7.466, 9.298, 14.585], [1.027, 7.936, 26.198], [9.774, 1.389, 26.563], [4.379, 6.528, 17.094], [4.534, 5.751, 20.958], [0.968, 5.247, 21.16], [9.776, 5.271, 25.099], [8.03, 6.68, 24.611], [2.763, 9.421, 20.926], [9.739, 5.604, 23.001], [6.796, 3.063, 19.245], [8.027, 4.154, 24.806], [8.031, 9.402, 24.8], [9.624, 3.453, 19.55], [2.777, 6.64, 26.569], [2.879, 4.975, 19.232], [2.772, 1.386, 26.554], [1.026, 4.155, 24.811], [6.28, 6.638, 26.563], [9.887, 9.532, 21.144], [6.28, 8.03, 22.312], [4.522, 4.151, 24.801], [8.025, 2.682, 26.193], [9.774, 3.83, 26.625], [4.439, 1.47, 22.396], [3.526, 8.01, 19.634], [1.022, 6.682, 24.615], [8.846, 2.772, 16.999], [7.67, 0.244, 17.906], [0.804, 8.336, 15.403], [4.782, 8.74, 14.25], [6.627, 7.756, 12.465], [2.244, 2.163, 14.155], [1.528, 1.539, 18.909], [8.521, 0.697, 20.628], [5.887, 5.651, 18.887], [6.24, 5.493, 22.978], [3.168, 3.507, 14.544], [6.152, 5.733, 16.798], [4.025, 6.357, 18.936], [4.734, 5.128, 12.538], [3.524, 8.618, 9.271], [8.016, 5.696, 20.888], [1.39, 8.592, 13.669], [9.857, 7.475, 15.436], [0.865, 2.137, 15.116], [5.872, 4.136, 16.292], [9.296, 4.433, 16.606], [1.796, 2.574, 20.365], [4.244, 0.225, 20.932], [2.784, 5.555, 22.931], [0.559, 9.815, 16.162], [7.104, 0.541, 11.67], [7.449, 9.166, 18.601], [2.741, 0.224, 22.973], [6.511, 6.628, 15.102], [8.148, 5.534, 17.381], [1.982, 2.508, 17.636], [3.132, 0.76, 14.397], [6.349, 8.137, 14.083], [0.94, 8.211, 20.885]]}, "structure_after_r2SCAN": {"cell_angstrom": [10.5, 10.5, 32.0], "elements": "Si O O Si O O Si O O O O O O O O O O O Si Si O Si O O O O Si Si O O Si O O Si Si O Si O Si Si O O O O Si Si O O O O O O O Si Si O O O Si Si Si O O Si O O O Si O O O Si O O O O Hf O O O O Hf O O O O Hf O O O O O O Hf O Hf O O Hf O O O O Hf Hf Hf Hf Hf O Hf Hf Hf Hf O Hf Hf Hf O Hf O O O O Hf O Hf O O O O O O O O O O Hf O O Hf O Hf O O O O Tc O O Tc Tc O O O O Nb Nb O O O O O O O Tc O O O O O Tc O O O O O Tc O", "tags": "0010011010001101100100001001101110110010011110000110110111001001011101011112112111121122221212222122122211212111212211221112211122121222112221121111111111111111111111111111111111", "positions_angstrom": [[9.808, 4.388, 6.17], [6.827, 3.411, 7.964], [2.898, 4.668, 10.81], [0.954, 9.727, 6.618], [6.502, 7.398, 5.622], [4.606, 6.58, 10.218], [2.955, 4.452, 9.204], [2.878, 5.903, 8.526], [8.658, 7.468, 9.946], [0.759, 0.532, 5.632], [5.803, 4.938, 6.174], [9.678, 7.114, 7.626], [2.897, 0.627, 19.328], [4.603, 10.356, 11.201], [9.866, 4.404, 7.785], [2.777, 6.973, 12.123], [8.177, 2.823, 11.053], [4.779, 7.23, 7.459], [6.358, 0.833, 6.606], [8.478, 1.202, 11.105], [8.28, 4.0, 5.776], [10.03, 7.358, 6.062], [0.396, 3.266, 5.678], [7.738, 0.859, 7.504], [6.079, 4.217, 10.512], [0.888, 8.255, 5.936], [6.811, 3.658, 6.368], [9.691, 6.548, 10.815], [2.108, 9.403, 11.242], [4.859, 0.7, 7.322], [0.202, 4.166, 9.156], [8.745, 5.537, 11.643], [9.261, 4.882, 15.132], [3.263, 0.778, 7.756], [5.795, 3.278, 9.218], [0.662, 5.154, 17.083], [3.914, 7.117, 8.802], [10.159, 9.804, 7.64], [5.636, 1.109, 11.225], [6.037, 6.415, 6.817], [4.265, 3.652, 8.783], [9.868, 3.558, 12.844], [5.171, 2.382, 12.167], [1.659, 3.757, 8.631], [3.776, 5.892, 11.45], [0.844, 1.93, 6.482], [7.196, 6.24, 7.976], [6.655, 10.052, 5.625], [10.175, 5.834, 5.496], [1.674, 2.297, 12.468], [0.128, 5.607, 9.893], [2.39, 1.992, 7.046], [0.198, 7.516, 11.638], [3.337, 9.874, 10.285], [7.415, 8.677, 6.019], [9.839, 1.098, 11.999], [0.099, 3.045, 10.355], [3.062, 0.704, 9.372], [9.21, 0.554, 8.151], [8.287, 7.394, 8.394], [0.169, 2.504, 11.89], [6.299, 2.237, 5.761], [8.869, 8.301, 5.374], [1.628, 8.116, 12.114], [10.222, 1.77, 7.682], [7.082, 4.072, 12.989], [5.822, 1.734, 9.729], [5.73, 3.932, 12.094], [7.6, 8.695, 7.661], [8.913, 0.508, 9.718], [2.43, 9.941, 7.286], [8.471, 4.037, 12.16], [8.038, 4.003, 22.27], [9.265, 9.31, 19.997], [6.673, 1.461, 23.371], [6.647, 9.784, 27.109], [8.226, 7.525, 23.03], [3.326, 8.716, 22.908], [3.149, 9.786, 27.111], [2.974, 3.452, 22.949], [1.404, 0.922, 21.448], [8.805, 2.67, 19.412], [10.402, 3.418, 22.887], [4.894, 7.381, 25.107], [7.659, 8.623, 17.744], [6.489, 9.596, 19.986], [4.892, 3.383, 26.683], [10.145, 7.345, 27.068], [1.395, 10.106, 25.298], [3.145, 4.532, 27.121], [9.842, 8.752, 22.918], [6.643, 2.09, 27.054], [2.098, 7.998, 16.369], [3.146, 0.721, 25.578], [1.388, 2.135, 25.098], [6.647, 0.721, 25.581], [4.891, 2.13, 25.098], [10.835, 1.713, 18.979], [10.147, 0.725, 25.584], [10.147, 9.788, 27.116], [10.14, 0.885, 23.427], [4.896, 10.104, 25.292], [8.396, 2.134, 25.102], [4.897, 8.637, 26.688], [1.469, 2.18, 23.045], [6.703, 5.041, 21.063], [1.393, 3.383, 26.688], [3.303, 5.002, 21.646], [6.64, 4.532, 27.111], [1.395, 7.495, 22.899], [8.5, 2.227, 22.954], [9.951, 5.021, 21.76], [8.398, 8.637, 26.688], [5.146, 3.88, 21.782], [6.644, 5.972, 25.587], [3.144, 5.972, 25.594], [5.027, 7.613, 23.065], [7.594, 9.805, 14.755], [1.396, 8.639, 26.693], [10.144, 2.092, 27.059], [4.808, 7.295, 17.581], [4.947, 6.41, 21.421], [1.346, 5.912, 21.624], [10.146, 5.975, 25.594], [8.399, 7.383, 25.106], [3.12, 10.108, 21.406], [10.117, 6.28, 23.484], [7.185, 3.671, 19.738], [8.396, 4.857, 25.301], [8.4, 10.106, 25.296], [9.972, 4.093, 20.038], [3.146, 7.344, 27.064], [3.286, 5.72, 19.661], [3.141, 2.09, 27.049], [1.395, 4.858, 25.306], [6.649, 7.341, 27.059], [10.252, 10.209, 21.637], [6.646, 8.701, 22.787], [4.891, 4.854, 25.296], [8.394, 3.386, 26.688], [10.143, 4.534, 27.12], [4.795, 2.148, 22.855], [3.909, 8.669, 20.185], [1.392, 7.386, 25.11], [9.086, 3.257, 17.408], [8.009, 0.833, 18.424], [0.883, 8.613, 15.395], [5.128, 8.862, 13.987], [7.404, 7.922, 12.759], [2.281, 2.254, 14.236], [2.021, 2.102, 19.134], [8.903, 1.369, 21.127], [6.317, 6.301, 19.329], [6.614, 6.188, 23.49], [3.42, 3.462, 14.479], [6.503, 6.355, 17.238], [4.472, 7.077, 19.417], [4.742, 5.152, 12.522], [3.547, 8.627, 9.262], [8.385, 6.365, 21.37], [1.43, 8.655, 13.64], [10.036, 7.606, 15.527], [0.973, 2.52, 15.26], [6.09, 4.763, 16.834], [9.55, 4.833, 16.772], [2.376, 3.264, 20.4], [4.618, 0.902, 21.41], [3.171, 6.207, 23.39], [0.471, 10.144, 15.943], [7.107, 0.543, 11.672], [7.847, 9.717, 19.022], [3.115, 0.907, 23.476], [6.843, 7.139, 15.466], [8.544, 6.033, 17.598], [2.539, 2.763, 17.696], [2.963, 0.752, 14.563], [6.745, 8.455, 14.214], [1.305, 8.89, 21.4]]}, "run_times": ["melt and quench of 2 cells with the learned potential PET-MAD, 64 runs (178 atoms): 2,289 to 5,426 s each on 4 vCPUs (AMD EPYC, Intel Xeon).", "r²SCAN relaxation, 127 runs (178 atoms): 216 to 880 s each on 16 vCPUs (AMD EPYC, Intel Xeon).", "HSE06 single point, 4 runs (178 atoms): 954 to 1,669 s each on 16 vCPUs (AMD EPYC, Intel Xeon)."]}